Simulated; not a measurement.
{"formula": "Y3Ga5O12", "space_group": "Ia-3d", "property": "the electronic and static permittivities, Born charges and optical vibrations at Γ", "method": {"name": "the dielectric response, starting from the crystal as relaxed in LDA", "program": "our DFT code", "run_in": "LDA", "as_run": ["Our DFT code calculated the response to a field and the vibrations at Γ by perturbation theory in LDA, for the relaxed crystal."], "by_quantity": ["birefringence: LDA, of the electrons alone, at long wavelengths; in size", "refractive index: LDA, of the electrons alone, at long wavelengths"], "in_general": "Perturbation theory gives the electronic permittivity and, except in most magnets, the Born charges. Where it can't take the ground state's functional, another stands in. Harmonic vibrations give the ions' part. Against measurements, r²SCAN's electronic permittivity was typically 5% off (HSE06's 2%), at worst 31% high or 66% low, and the top frequency 3%. Across 120 crystals, r²SCAN's static permittivity was typically 4% off below 20, and 21% above. Our DFT code gives the electrons' response and force constants. A repeat uses VASP. Our own scripts take slopes where runs give only forces or Berry phases, impose symmetry and sum rules, find the modes, and apply Gonze and Lee's formulas."}, "notes": ["Our DFT code calculated the response to a field and the vibrations at Γ by perturbation theory in LDA, for the relaxed crystal."], "values": {"electronic_permittivity": 4.15, "static_permittivity": 12.6, "refractive_index": 2.036, "birefringence": 0, "lowest_optical_vibration_at_Γ_in_cm⁻¹": 107, "highest_vibration_at_Γ_without_the_longitudinal_shift_in_cm⁻¹": 748, "highest_vibration_at_Γ_with_the_longitudinal_shift_in_cm⁻¹": 748}, "structure": {"cell": {"a": 12.136}, "sites": [["Y", "24c", 0.125, 0, 0.25], ["Ga", "16a", 0, 0, 0], ["Ga", "24d", 0.375, 0, 0.25], ["O", "96h", 0.0273, 0.0565, 0.6499]], "relaxed_in": "LDA", "starting_structure": "a measured one from the Crystallography Open Database"}, "notes_on_the_results": {"notes": ["Electronic permittivity ε∞, with the ions held: 4.15. Well below the gap and above the vibrations, the mean gives a refractive index of 2.036.", "Born charges in e, as means over directions: Y +3.78, Ga1 +3.32, Ga2 +2.76 (principal values +2.58, +2.58 and +3.11), O −2.19 (principal values −2.51, −2.06 and −1.99).", "Static permittivity, with the ions free and the cell held: 12.6. Of the 8.40 that the ions add to the mean, 3.50 comes from the vibration at 325 cm⁻¹ (kinetic energy 48% O, 26% Y and 26% Ga), 2.01 from that at 376 cm⁻¹ (61% O and 38% Ga) and 0.70 from that at 259 cm⁻¹ (76% Ga, 12% O and 12% Y). The lowest vibration that adds 0.1 or more is at 146 cm⁻¹ (72% Y and 23% Ga), and adds 0.50. The polar vibrations' mean frequency, weighted by what each adds and taken over inverse squares, is 284 cm⁻¹.", "Optical vibrations at Γ, without the longitudinal shift, run from 107 to 748 cm⁻¹, and number 237. The lowest one's kinetic energy is 61% Y, 26% Ga and 13% O, and the highest one's 89% O and 10% Ga. With the field that a long polar wave brings, the polar vibrations reach 715 cm⁻¹ at most, so the highest frequency is still the 748 of one that isn't polar."]}, "run_times": {"this_calculation": ["Our DFT code, LDA DFPT Γ-point phonons, permittivity and Born charges with their ground state (80 atoms, 3×3×3 k-mesh, 4×4×4 k-mesh for the field's response in a reduced basis): 32 min on 32 vCPUs (Intel Xeon)."]}}